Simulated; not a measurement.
{"film": "Ru", "face": "Ru(0001)", "precursor": "Ru(CH2CHCHCH2)(CO)3", "co_reactants": ["O2"], "about": "A calculated cycle of thermal atomic layer deposition (ALD), in growth on one face of the film itself, so it says nothing of nucleation on another material. Its values are calculated, and use a measurement only where they say so. The precursor and the process may never have been tried, and volatility wasn't calculated. * marks an adsorbed species, (g) a gas and (s) a solid. Formulas show which atoms are joined, and no multiple bonds.", "caveat": "In rev-vdW-DF2's tests of this slab with Cl, CO and an adatom, a finer k-mesh than the energies' moved an energy of adsorption by up to 0.01 eV (0.5%), a wider cell (where the site was the same) by 0.01 eV (0.6%), and more held layers by 0.07 eV (3.3%), where the percentages are of those energies' mean size.", "series": ["Thermal ALD on Ru(0001) with O2, in which the metal's precursor changes", "Thermal ALD on Ru(0001) from Ru(CH2CHCHCH2)(CO)3, in which the co-reactant changes", "Thermal ALD from Ru(CH2CHCHCH2)(CO)3 and O2, in which the film or its face changes"], "conditions": "Ru(CH2CHCHCH2)(CO)3 at 10 Pa for 2 s, then O2 at 100 Pa for 10 s, each followed by 5 s in vacuum.", "method": {"slab": "The slab was cut from the crystal at rev-vdW-DF2's lattice (a = 2.711, c = 4.276 Å), and is 6.4 Å thick, with its lowest 50% of atoms held.", "dft": "Plane-wave PAW DFT in our DFT code. Each adsorbed fragment and each step was calculated alone on a slab about 11 to 14 Å wide. Learned potentials proposed poses and paths, and rev-vdW-DF2 gave the structures and the adsorbates' harmonic vibrations. r²SCAN+rVV10, optB88-vdW and RPBE are single points on those. optB88-vdW is close kin to rev-vdW-DF2, so their agreement shows little. RPBE has no dispersion, and can leave a molecule unbound on those structures, which acts as a false barrier to its landing, so its kinetics means little for bulky precursors.", "network": "The steps were listed by rule: the loss of each ligand, the scissions of small fragments, chosen transfers of H and of ligands, and the ways to volatile products. A step outside that list may be faster. A metal complex or silane that any of our cycles doses is taken only in the pose in which it lands, even where a step makes it on the face. Some have a form that is lower by 0.2 to about 2 eV, so such a step can be far too slow. A larger ligand breaks down only by the one or two routes that a rough search with the learned potential PET-MAD found easiest, and takes H in one order. That choice matters: for one Ru precursor, adding other cycles' carbon fragments cut the growth 7 to 600 times, and the precursor's own deposition thousands of times.", "rates": "Harmonic transition-state theory, on the adsorbates' own modes less a saddle's lowest, with those under 50 cm⁻¹ raised to that, and ideal gases with their full entropy. There's no tunnelling, and equivalent paths count once. Diffusion and a molecule's landing in its adsorbed state are assumed to have no barrier. An atom joins or leaves a solid, with no barrier, as a bare adatom. On a flat face a lone one usually lies well above the solid, so the last ligand may leave more easily at a real step or island. A metal atom can also do so with one of the face's O, as at a kink, and in a further run with one halogen. Either can give etching, which may or may not be real. Where DFT's layers of a compound film's own elements, or of Al or Zn, gather into islands, atoms also pass straight between those and the solids, which can speed etching as well as growth, though a step's values are a lone adatom's. Other atoms first have to leave theirs.", "simulation": "Our own mean-field rate equations, with 15 sites a nm² and nothing fitted to measurements, ran from the clean face for up to 100 cycles. Residues can go on building up for thousands, so even a growth that isn't marked as still changing may later fall, or stop. By-products never return, one with a metal, Si or B but no C or H leaves no faster than its vapour pressure in that functional allows (where it isn't also a reactant, and the calculated solids and 100 Pa of O2 can make it up; RPBE's is often many powers of ten above the others', and can give false etching), and the face keeps its structure. In a cycle, residues stay on top and block the face, and a solid that their chemical potentials favour is only noted. The precursor was also run by itself, on the steps that all its cycles on this face share, and once more with its metal's carbides, nitrides, oxides and phosphides free to grow and one atomic layer of the film within reach. Any carbon of its own can also become graphite, with no barrier, in a third such run, and in no other. In those three its own O, and its N except on a nitride, are crowded as its other fragments are. No other solid has a surface of its own, so the model can miss the growth of an oxide that ends a real window. The cycles ended sooner only where they repeated exactly, or were very slow to integrate. Any others are marked as still changing if their deposit varied by over 5% plus 0.005 atoms a nm² in the last 30, unless they swing. A swing's mean can depend on the time steps. Bare foreign adatoms that are under 1e-20 a site name no solid, unless the face also holds islands of them, or bare carbon chains.", "crowding": "A fragment's binding weakens as in DFT's layers of it, or of one with the same two or more atoms other than H, and steeply beyond the densest, which a small cell can make too sharp for a large ligand. Any other, and NH3, is raised by the layer's spreading pressure times its van der Waals footprint, and if it's volatile by at most its binding. Any attraction in DFT's layers is left out, unless single atoms gather into islands. A gas with a calculated vapour pressure counts as volatile above 1e-4 Pa, a sharp switch that can itself start or stop the growth. Only this cycle's own layers lend their curves, so another cycle on this face may crowd the same fragment differently. A molecule that may lie on top of the layer takes almost no room, so one that evaporates slowly can pile up past a layer. A metal complex's saddle is raised as its reactants are, and any other by the mean of its two sides. There are no hydrogen bonds between unlike species, so NH3 and H2O are hindered too much. In 5678 of our rev-vdW-DF2 calculations of a fragment or a saddle in a layer of another, made after this rule was chosen, the mean rise was 0.52 eV, and 0.80 eV by this rule, whose mean error was 0.50 eV (77% of the rises' mean size). 40% of those layers were of O, CO, Cl or F, and 75% on pure metals. A full layer can jam, since a step's products need their whole size in it, which can give a false lack of growth. Growth can be very sensitive to those sizes: making one residue 7% smaller cut one cycle's a hundredfold, and giving fragments that differ only in H their own sizes, in place of one, moved some onsets by over 200 K, in several functionals alike. The model also assumes that H crowds only H, that bare metal atoms crowd only each other, that a co-reactant's own O, N, halogen, Si, B, Al or Zn species crowd only each other (but for O beside a halide or oxide precursor), and that all the rest crowd each other. In DFT's layers those groups do crowd each other. The assumption stands in for a real layer's defects and for reactions on top of it, so the groups' amounts can add up to more than a real face holds. One further run has a single group. Where a layer was calculated in two cells, and its lone fragment binds more strongly in the wider one than in the narrower, that gain is left out, as is any smaller repulsion."}, "checks_against_measurements": ["This model missed our pass mark against published processes (70% of each outcome right, and temperatures within 50 K, better than guessing their median and 75% in order). So did an earlier version, whose cases guided its changes. It ran at its own doses, on flat faces, and is fitted to no case, but wasn't built blind to any. Growth counted, self-limited or not, at any temperature that the paper tried, unless one foreign solid stayed favoured. The figures are rev-vdW-DF2's. Its new cases are too few for a pass. Of 6 processes that grew the metal, it grew it in 3, but all of those are just old cases with one more dose. In 6 that grew an oxide or a nitride, it grew no metal, but nothing else either. For 7 precursors, its temperatures of decomposition were a mean 219 K from the published ones (42% of the absolute temperature; +162 K with its sign), or 120 K (23%; +40 K) if their carbon can become graphite, against 85 K for guessing their median. Many of the published ones are only upper bounds, and one is disputed. On the old cases, which are no test of the changes, it grew the metal in 19 of the 24 that did (RPBE in 4, and rev-vdW-DF2 in 2 if every adsorbate crowds every other), and wrongly in 3 of the 11 that didn't. It was off by 78 K (16%; +58 K) in 18 lowest reported temperatures of growth, against 47 K for guessing, and by 267 K (50%; +255 K) in 8 of decomposition, or 126 K (24%; +37 K) with graphite, against 86 K. Temperatures outside 50 to 650 °C count as those ends, and without graphite 9 of the 15 precursors didn't decompose below 650 °C. Most of the processes that grew the metal burn the ligands of Ru, Rh or Ir, and none confirms the model's growth from a chloride, or of a silicide or an aluminide.", "Against the tabulated enthalpies of 26 whole reactions of 12 precursors (halides, carbonyls and RuO₄), for each molecule of precursor, the mean absolute error was 1.57 eV (47% of the mean size) in rev-vdW-DF2, 1.59 (47%) in r²SCAN+rVV10, 1.94 (57%) in optB88-vdW and 1.76 (52%) in RPBE. Every one was too far uphill in every method, so the methods' spread doesn't show this error. VASP repeated three of them in all but RPBE, and was a further 0.05 to 0.36 eV uphill (2% to 13% of the error). In rev-vdW-DF2, 93 differences between them of over 0.3 eV (5.1 on average) were 15% off, and 95% had the right sign. So rev-vdW-DF2 missed our pass mark (0.5 eV and 15%). For 3 that burn two precursors' ligands, the mean absolute error was 5.53 eV (8.9% of the mean size) in rev-vdW-DF2, 4.46 (7.1%) in r²SCAN+rVV10, 5.67 (9.1%) in optB88-vdW and 4.88 (7.8%) in RPBE. So rev-vdW-DF2 missed our pass mark (the same).", "Against 15 barriers of small molecules on Ru, Rh, Ir and NiAl, derived from measurements (three are those of functionals that match molecular beams, one of them RPBE), the mean absolute error was 0.41 eV (46% of the mean size) in rev-vdW-DF2, 0.50 (55%) in r²SCAN+rVV10, 0.35 (39%) in optB88-vdW and 0.16 (18%) in RPBE. On average rev-vdW-DF2 put the 7 from the gas 0.56 eV (77%) too low, the 5 splittings on the surface 0.29 eV (31%) too low and the 3 recombinations 0.28 eV (22%) too high. In rev-vdW-DF2, 29 differences between them of over 0.2 eV (0.87 on average) were 58% off, and 86% had the right sign. So rev-vdW-DF2 missed our pass mark (0.2 eV and 25%, with differences under 50% off and 85% right in sign). RPBE met it. Trends between faces are barely tested. No measured case had a halogen, a precursor or a large ligand, or was on Mo or a silicide.", "Against 9 binding energies of H, O and small molecules on Ru, Rh and Ir, derived from measurements, the mean absolute error was 0.33 eV (29% of the mean size) in rev-vdW-DF2, 0.49 (43%) in r²SCAN+rVV10, 0.33 (29%) in optB88-vdW and 0.29 (25%) in RPBE. In rev-vdW-DF2, all of them were too strong. RPBE's error is mostly that of NH₃ and two alkanes, which it binds too weakly or not at all. In rev-vdW-DF2, 7 differences between them of over 0.2 eV (0.61 on average) were 25% off, and 100% had the right sign. So rev-vdW-DF2 missed our pass mark (0.2 eV and 25%, with differences under 50% off and 85% right in sign). Trends between faces are barely tested. No measured case had a halogen, a precursor or a large ligand, or was on Mo or a compound."], "this_network": {"fragments": 73, "steps": {"with a saddle": 130, "with no saddle on their lowest proposed path": 3, "with an estimated top": 1}, "layers": 11}, "how_steps_are_given": "Each functional's list is the reaction energy and the barrier (electronic, in eV), and log10 of the rate constant per second at 200, 300 and 400 °C. All are for the bare face, and count from reactants that lie apart, so crowding changes them. A rate is the constant times each reactant's coverage, and a landing's is for one site at its dose's pressure. The bonds and the prefactor are rev-vdW-DF2's, and the prefactor goes with the electronic barrier at 300 °C. The lists of fastest steps rank only scissions, chosen transfers and desorption, and not additions or most other reverse steps, which may be faster.", "cycle": {"simulation": "rev-vdW-DF2's at 275 °C", "outcome": "self-limited growth", "its last cycle's balance for each Ru atom, to two figures, without traces but with side reactions, which an endless supply of gas can make huge": "Ru(CH2CHCHCH2)(CO)3(g) + 4.7 O2(g) → Ru(s) + 5.5 CO2(g) + 1.6 CO(g) + 3 H2(g)", "route": "One closed route along that cycle's net flows, for one unit of Ru. Others run beside it, so its net reaction needn't be the balance.", "net": {"reaction": "Ru(CH2CHCHCH2)(CO)3(g) + 11/2 O2(g) → Ru(s) + 7 CO2(g) + 3 H2(g)", "electronic energy, and free energy at 200, 300 and 400 °C with each gas at 1 bar, in eV": {"rev-vdW-DF2": [-23.05, -25.06, -25.4, -25.76], "r²SCAN+rVV10": [-22.58, -24.59, -24.94, -25.29], "optB88-vdW": [-23.05, -25.06, -25.4, -25.76], "RPBE": [-22.62, -24.63, -24.97, -25.33]}, "agreement": "The functionals agree on the sign at 300 °C, where they differ by up to 0.46 eV, or 2% of its mean size.", "by_other_methods": {"about": "Enthalpy at 298 K, partly from measurement. The gases and the solid's free atoms are in each method, in Gaussians, with rev-vdW-DF2's vibrations. The atoms condense by their elements' measured enthalpies of sublimation (CRC Handbook, 2000), and a compound forms from its elements in rev-vdW-DF2. It has no spin–orbit coupling, whose lowering of a heavy atom would put deposition further downhill. No rate or simulation uses it. Against the tabulated enthalpies of 12 reductions of gaseous halides and oxides by H₂, the mean absolute error was 0.46 eV (20% of the mean size) in ωB97M-V, 0.55 (23%) in ωB97M(2) and 0.35 (15%) in CCSD(T). So ωB97M-V missed our pass mark (0.5 eV and 15%). On the 26 reactions by which the slabs' methods were checked, the mean absolute error was 0.72 eV (21% of the mean size) in ωB97M-V, 0.85 (25%) in ωB97M(2) and 0.32 (9.4%) in CCSD(T). On the 3 that burn ligands, the mean absolute error was 1.68 eV (2.7% of the mean size) in ωB97M-V, 1.68 (2.7%) in ωB97M(2) and 0.32 (2.1%) in CCSD(T) (on the 1 that gave a value). No scored case had Rh or Ir.", "enthalpy_at_25_°C_eV": {"CCSD(T)": -24.18, "ωB97M-V": -24.37, "ωB97M(2)": -23.69}}}, "doses": [{"dose": "Ru(CH2CHCHCH2)(CO)3", "sum": "Ru(CH2CHCHCH2)(CO)3(g) + 3 O* → Ru(s) + 3 CO2(g) + 4/3 CCHC* + 7/3 H2(g)", "steps": [{"step": "Ru(CH2CHCHCH2)(CO)3(g) → Ru(CH2CHCHCH2)(CO)3*", "rev-vdW-DF2": [-4.23, 0.0, 3.7, 3.7, 3.6], "r²SCAN+rVV10": [-4.88, 0.0, 3.7, 3.7, 3.6], "optB88-vdW": [-4.0, 0.0, 3.7, 3.7, 3.6], "RPBE": [-1.61, 0.0, 3.7, 3.7, 3.6]}, {"step": "Ru(CH2CHCHCH2)(CO)3* → Ru(CH2CHCHCH)(CO)3* + H*", "rev-vdW-DF2": [-0.32, 0.29, 11.2, 11.6, 11.8], "r²SCAN+rVV10": [-0.36, 0.3, 11.1, 11.5, 11.8], "optB88-vdW": [-0.26, 0.34, 10.7, 11.1, 11.4], "RPBE": [-0.28, 0.33, 10.8, 11.3, 11.6], "bonds_at_the_saddle": "C–H 1.58 Å", "log10_prefactor": 14.1}, {"step": "Ru(CH2CHCHCH)(CO)3* → Ru(CO)3* + CH2CHCHCH*", "rev-vdW-DF2": [-0.12, 0.56, 7.6, 8.8, 9.6], "r²SCAN+rVV10": [-0.13, 0.67, 6.5, 7.8, 8.7], "optB88-vdW": [-0.06, 0.49, 8.3, 9.4, 10.1], "RPBE": [-0.17, 0.18, 11.7, 12.1, 12.4], "bonds_at_the_saddle": "Ru–C 2.83 Å", "log10_prefactor": 13.7}, {"step": "Ru(CO)3* → Ru(CO)2* + CO*", "note": "Its top isn't a converged saddle, but is held where a learned potential's was.", "rev-vdW-DF2": [-0.11, 0.21, 11.0, 11.3, 11.6], "r²SCAN+rVV10": [-0.18, 0.24, 10.7, 11.1, 11.4], "optB88-vdW": [-0.08, 0.23, 10.8, 11.2, 11.5], "RPBE": [-0.05, 0.26, 10.4, 10.9, 11.2], "log10_prefactor": 13.2}, {"step": "CH2CHCHCH* → CHCHCHCH* + H*", "rev-vdW-DF2": [-0.45, 0.32, 10.6, 10.9, 11.2], "r²SCAN+rVV10": [-0.52, 0.28, 11.0, 11.2, 11.4], "optB88-vdW": [-0.28, 0.48, 8.9, 9.5, 10.0], "RPBE": [-0.29, 0.47, 9.0, 9.6, 10.0], "bonds_at_the_saddle": "C–H 1.46 Å", "log10_prefactor": 13.7}, {"step": "Ru(CO)2* → Ru(CO)* + CO*", "rev-vdW-DF2": [0.18, 0.41, 9.1, 9.9, 10.5], "r²SCAN+rVV10": [0.25, 0.51, 8.0, 9.0, 9.7], "optB88-vdW": [0.07, 0.33, 10.0, 10.6, 11.1], "RPBE": [-0.23, 0.13, 12.1, 12.4, 12.6], "bonds_at_the_saddle": "Ru–O 3.27 Å", "log10_prefactor": 13.5}, {"step": "CHCHCHCH* → CHCHCHC* + H*", "rev-vdW-DF2": [-0.36, 0.24, 11.6, 11.9, 12.1], "r²SCAN+rVV10": [-0.41, 0.23, 11.7, 12.0, 12.2], "optB88-vdW": [-0.34, 0.26, 11.3, 11.7, 11.9], "RPBE": [-0.34, 0.25, 11.4, 11.8, 12.0], "bonds_at_the_saddle": "C–H 1.58 Å", "log10_prefactor": 14.0}, {"step": "CHCHCHC* → CHCHC* + CH*", "rev-vdW-DF2": [-0.01, 0.83, 4.5, 6.0, 7.0], "r²SCAN+rVV10": [-0.1, 0.87, 4.0, 5.6, 6.7], "optB88-vdW": [-0.03, 0.85, 4.3, 5.8, 6.9], "RPBE": [0.0, 0.84, 4.3, 5.9, 7.0], "bonds_at_the_saddle": "C–C 1.91 Å", "log10_prefactor": 13.3}, {"step": "CHCHC* → CCHC* + H*", "rev-vdW-DF2": [0.09, 0.65, 7.6, 8.6, 9.3], "r²SCAN+rVV10": [0.06, 0.66, 7.5, 8.5, 9.2], "optB88-vdW": [0.17, 0.73, 6.7, 7.9, 8.7], "RPBE": [0.14, 0.7, 7.0, 8.1, 8.9], "bonds_at_the_saddle": "C–H 1.67 Å", "log10_prefactor": 14.3}, {"step": "Ru(CO)* → Ru* + CO*", "rev-vdW-DF2": [-0.19, 0.27, 10.0, 10.5, 10.9], "r²SCAN+rVV10": [-0.21, 0.27, 9.9, 10.5, 10.8], "optB88-vdW": [-0.22, 0.26, 10.1, 10.5, 10.9], "RPBE": [-0.22, 0.31, 9.6, 10.2, 10.6], "bonds_at_the_saddle": "Ru–C 2.84 Å", "log10_prefactor": 12.9}, {"step": "CO* + O* → CO2*", "times": "3", "rev-vdW-DF2": [1.39, 1.67, -4.9, -1.8, 0.4], "r²SCAN+rVV10": [1.45, 1.85, -6.7, -3.3, -0.9], "optB88-vdW": [1.46, 1.68, -5.0, -1.9, 0.3], "RPBE": [1.5, 1.68, -4.9, -1.8, 0.3], "bonds_at_the_saddle": "O–C 1.69 Å", "log10_prefactor": 12.9}, {"step": "CO2* → CO2(g)", "times": "3", "rev-vdW-DF2": [0.5, 0.5, 10.9, 11.8, 12.4], "r²SCAN+rVV10": [0.74, 0.74, 8.3, 9.7, 10.6], "optB88-vdW": [0.45, 0.45, 11.4, 12.2, 12.8], "RPBE": [-0.37, 0.0, 13.0, 13.1, 13.1], "log10_prefactor": 16.2}, {"step": "CH* → C* + H*", "times": "1/3", "rev-vdW-DF2": [0.05, 0.84, 5.2, 6.6, 7.6], "r²SCAN+rVV10": [-0.04, 0.82, 5.4, 6.8, 7.8], "optB88-vdW": [0.11, 0.9, 4.6, 6.1, 7.2], "RPBE": [0.12, 0.9, 4.7, 6.2, 7.2], "bonds_at_the_saddle": "C–H 1.62 Å", "log10_prefactor": 14.1}, {"step": "2 CH* → C2H2*", "times": "1/3", "rev-vdW-DF2": [0.42, 1.22, -0.2, 2.1, 3.7], "r²SCAN+rVV10": [0.53, 1.34, -1.6, 1.0, 2.7], "optB88-vdW": [0.45, 1.23, -0.4, 2.0, 3.6], "RPBE": [0.38, 1.17, 0.3, 2.5, 4.1], "bonds_at_the_saddle": "C–C 2.09 Å", "log10_prefactor": 12.8}, {"step": "C2H2* → CHC* + H*", "times": "1/3", "rev-vdW-DF2": [-0.07, 0.68, 7.3, 8.3, 9.1], "r²SCAN+rVV10": [-0.15, 0.65, 7.6, 8.6, 9.4], "optB88-vdW": [-0.02, 0.73, 6.7, 7.9, 8.8], "RPBE": [-0.01, 0.74, 6.6, 7.8, 8.7], "bonds_at_the_saddle": "C–H 1.59 Å", "log10_prefactor": 14.3}, {"step": "CHC* + C* → CCHC*", "times": "1/3", "rev-vdW-DF2": [0.33, 1.23, 0.0, 2.3, 3.9], "r²SCAN+rVV10": [0.47, 1.34, -1.1, 1.4, 3.1], "optB88-vdW": [0.3, 1.25, -0.1, 2.2, 3.8], "RPBE": [0.27, 1.23, 0.1, 2.3, 3.9], "bonds_at_the_saddle": "C–C 1.90 Å", "log10_prefactor": 13.1}, {"step": "2 H* → H2*, with no saddle by assumption", "times": "7/3", "note": "Many starts of H2* fell apart as they relaxed on the learned potential PET-MAD, so the simulation lets it split and rejoin with no saddle, beside any path that has one. DFT didn't test that.", "reaction_energy_eV": {"rev-vdW-DF2": 0.71, "r²SCAN+rVV10": 0.77, "optB88-vdW": 0.67, "RPBE": 0.66}}, {"step": "H2* → H2(g)", "times": "7/3", "rev-vdW-DF2": [0.52, 0.52, 9.1, 9.9, 10.5], "r²SCAN+rVV10": [0.69, 0.69, 7.3, 8.5, 9.3], "optB88-vdW": [0.44, 0.44, 9.9, 10.6, 11.1], "RPBE": [0.28, 0.28, 11.6, 12.0, 12.3], "log10_prefactor": 14.5}, {"step": "Ru* → Ru(s)", "reaction_energy_eV": {"rev-vdW-DF2": -1.34, "r²SCAN+rVV10": -1.37, "optB88-vdW": -1.26, "RPBE": -1.24}}]}, {"dose": "O2", "sum": "4/3 CCHC* + 11/2 O2(g) → 4 CO2(g) + 2/3 H2(g) + 3 O*", "steps": [{"step": "CCHC* → CHC* + C*", "times": "4/3", "rev-vdW-DF2": [-0.33, 0.91, 4.3, 5.9, 7.1], "r²SCAN+rVV10": [-0.47, 0.86, 4.7, 6.3, 7.4], "optB88-vdW": [-0.3, 0.95, 3.9, 5.6, 6.8], "RPBE": [-0.27, 0.96, 3.7, 5.5, 6.7], "bonds_at_the_saddle": "C–C 1.90 Å", "log10_prefactor": 13.9}, {"step": "O2(g) → O2*", "times": "11/2", "rev-vdW-DF2": [-1.0, 0.0, 5.2, 5.1, 5.1], "r²SCAN+rVV10": [-0.82, 0.0, 5.2, 5.1, 5.1], "optB88-vdW": [-1.02, 0.0, 5.2, 5.1, 5.1], "RPBE": [-0.36, 0.0, 5.2, 5.0, 4.7]}, {"step": "O2* → 2 O*, with no saddle by assumption", "times": "11/2", "note": "Many starts of O2* fell apart as they relaxed on the learned potential PET-MAD, so the simulation lets it split and rejoin with no saddle, beside any path that has one. DFT didn't test that.", "reaction_energy_eV": {"rev-vdW-DF2": -5.12, "r²SCAN+rVV10": -5.59, "optB88-vdW": -5.11, "RPBE": -4.73}}, {"step": "CHC* + O* → CHCO*", "times": "4/3", "rev-vdW-DF2": [0.84, 2.14, -9.6, -5.6, -2.8], "r²SCAN+rVV10": [0.98, 2.37, -12.0, -7.6, -4.5], "optB88-vdW": [0.85, 2.1, -9.2, -5.3, -2.5], "RPBE": [0.65, 2.05, -8.7, -4.9, -2.2], "bonds_at_the_saddle": "C–O 1.81 Å", "log10_prefactor": 13.2}, {"step": "CHCO* → CO* + CH*", "times": "4/3", "rev-vdW-DF2": [-0.89, 0.36, 10.0, 10.6, 11.1], "r²SCAN+rVV10": [-0.95, 0.43, 9.3, 10.1, 10.6], "optB88-vdW": [-0.99, 0.34, 10.2, 10.8, 11.3], "RPBE": [-1.11, 0.26, 11.1, 11.5, 11.9], "bonds_at_the_saddle": "C–C 1.74 Å", "log10_prefactor": 13.8}, {"step": "CH* → C* + H*", "times": "4/3", "values": "as above"}, {"step": "C* + O* → CO*", "times": "8/3", "rev-vdW-DF2": [0.25, 2.28, -10.4, -6.1, -3.2], "r²SCAN+rVV10": [0.44, 2.51, -12.7, -8.1, -4.8], "optB88-vdW": [0.18, 2.3, -10.6, -6.3, -3.3], "RPBE": [-0.21, 2.21, -9.6, -5.5, -2.6], "bonds_at_the_saddle": "C–O 1.77 Å", "log10_prefactor": 13.9}, {"step": "CO* + O* → CO2*", "times": "4", "values": "as above"}, {"step": "CO2* → CO2(g)", "times": "4", "values": "as above"}, {"step": "2 H* → H2*, with no saddle by assumption", "times": "2/3", "values": "as above"}, {"step": "H2* → H2(g)", "times": "2/3", "values": "as above"}]}]}, "competing_reactions": {"fastest_steps_of_each_reactant_and_ligand": {"Ru(CH2CHCHCH2)(CO)3*": [{"step": "Ru(CH2CHCHCH2)(CO)3* → Ru(CH2CHCHCH)(CO)3* + H*", "values": "as above"}, {"step": "Ru(CH2CHCHCH2)(CO)3* → Ru(CO)3* + CH2CHCHCH2*", "rev-vdW-DF2": [-0.12, 0.32, 9.9, 10.5, 10.9], "r²SCAN+rVV10": [-0.14, 0.38, 9.2, 10.0, 10.5], "optB88-vdW": [-0.05, 0.28, 10.3, 10.8, 11.2], "RPBE": [-0.18, 0.3, 10.1, 10.6, 11.0], "bonds_at_the_saddle": "Ru–C 2.33 Å", "log10_prefactor": 13.3}, {"step": "Ru(CH2CHCHCH2)(CO)3* → Ru(CH2CHCHCH2)(CO)2* + CO*", "rev-vdW-DF2": [0.14, 0.7, 6.7, 8.0, 8.9], "r²SCAN+rVV10": [0.19, 0.76, 6.1, 7.5, 8.5], "optB88-vdW": [0.03, 0.7, 6.7, 8.0, 8.9], "RPBE": [-0.37, 0.67, 7.0, 8.2, 9.1], "bonds_at_the_saddle": "Ru–C 2.83 Å", "log10_prefactor": 14.2}, {"step": "Ru(CH2CHCHCH2)(CO)3* → Ru(CH2CHCHCH2)(CO)3(g)", "rev-vdW-DF2": [4.23, 4.23, -26.1, -18.2, -12.6], "r²SCAN+rVV10": [4.88, 4.88, -33.1, -23.9, -17.5], "optB88-vdW": [4.0, 4.0, -23.8, -16.2, -10.9], "RPBE": [1.61, 1.61, 1.8, 4.8, 7.0], "log10_prefactor": 19.0}], "O2*": [{"step": "O2* → 2 O*", "note": "Its lowest proposed path had no saddle. Any further barrier is the height of a pose on that path over the lowest one.", "rev-vdW-DF2": [-5.12, 0.0, 13.0, 13.1, 13.1], "r²SCAN+rVV10": [-5.59, 0.0, 13.0, 13.1, 13.1], "optB88-vdW": [-5.11, 0.0, 13.0, 13.1, 13.1], "RPBE": [-4.73, 0.0, 13.0, 13.1, 13.1], "log10_prefactor": 13.1}, {"step": "O2* → O2(g)", "rev-vdW-DF2": [1.0, 1.0, 5.8, 7.5, 8.7], "r²SCAN+rVV10": [0.82, 0.82, 7.7, 9.1, 10.1], "optB88-vdW": [1.02, 1.02, 5.5, 7.3, 8.5], "RPBE": [0.36, 0.36, 12.6, 13.1, 13.1], "log10_prefactor": 16.3}], "CH2CHCHCH2*": [{"step": "CH2CHCHCH2* → CH2CHCHCH* + H*", "rev-vdW-DF2": [-0.31, 0.34, 10.3, 10.8, 11.1], "r²SCAN+rVV10": [-0.34, 0.34, 10.3, 10.7, 11.1], "optB88-vdW": [-0.27, 0.37, 9.9, 10.5, 10.9], "RPBE": [-0.28, 0.36, 10.0, 10.6, 11.0], "bonds_at_the_saddle": "C–H 1.56 Å", "log10_prefactor": 13.7}, {"step": "CH2CHCHCH2* + O* → CH2CHCHCH* + OH*", "rev-vdW-DF2": [0.42, 1.46, -1.2, 1.4, 3.1], "r²SCAN+rVV10": [0.47, 1.56, -2.3, 0.5, 2.4], "optB88-vdW": [0.43, 1.49, -1.5, 1.1, 2.9], "RPBE": [0.39, 1.46, -1.2, 1.4, 3.2], "bonds_at_the_saddle": "C–H 1.49 Å, H–O 1.27 Å", "log10_prefactor": 14.2}, {"step": "CH2CHCHCH2* → CH2CHCHCH2(g)", "rev-vdW-DF2": [2.5, 2.5, -8.7, -4.0, -0.8], "r²SCAN+rVV10": [2.91, 2.91, -13.0, -7.6, -3.8], "optB88-vdW": [2.27, 2.27, -6.2, -2.0, 1.0], "RPBE": [1.01, 1.01, 7.2, 9.1, 10.4], "log10_prefactor": 18.0}], "CO*": [{"step": "CO* → CO(g)", "rev-vdW-DF2": [2.03, 2.03, -5.3, -1.7, 0.8], "r²SCAN+rVV10": [2.22, 2.22, -7.3, -3.4, -0.6], "optB88-vdW": [1.99, 1.99, -4.8, -1.3, 1.1], "RPBE": [1.65, 1.65, -1.2, 1.7, 3.7], "log10_prefactor": 16.2}, {"step": "CO* → C* + O*", "rev-vdW-DF2": [-0.25, 2.03, -8.7, -5.1, -2.5], "r²SCAN+rVV10": [-0.44, 2.07, -9.1, -5.4, -2.8], "optB88-vdW": [-0.18, 2.13, -9.8, -5.9, -3.2], "RPBE": [0.21, 2.42, -12.9, -8.5, -5.4], "bonds_at_the_saddle": "C–O 1.77 Å", "log10_prefactor": 12.8}]}, "the_precursor_alone": {"about": "One dose and purge of the precursor on the clean face at 400 °C, in rev-vdW-DF2's simulation.", "gases_given_off_less_taken_up_per_nm2": {"CO(g)": 12, "H2(g)": 9.3, "Ru(CH2CHCHCH2)(CO)3(g)": -4.0, "CH2CHCHCH2(g)": 0.0082}, "left_on_each_nm2": {"CCHC*": 5.3}, "one_of_its_routes": "Ru(CH2CHCHCH2)(CO)3(g) → Ru(s) + 4/3 CCHC* + 3 CO(g) + 7/3 H2(g)", "steps": [{"step": "Ru(CH2CHCHCH2)(CO)3(g) → Ru(CH2CHCHCH2)(CO)3*", "values": "as above"}, {"step": "Ru(CH2CHCHCH2)(CO)3* → Ru(CH2CHCHCH)(CO)3* + H*", "values": "as above"}, {"step": "Ru(CH2CHCHCH)(CO)3* → Ru(CO)3* + CH2CHCHCH*", "values": "as above"}, {"step": "Ru(CO)3* → Ru(CO)2* + CO*", "values": "as above"}, {"step": "CH2CHCHCH* → CHCHCHCH* + H*", "values": "as above"}, {"step": "Ru(CO)2* → Ru(CO)* + CO*", "values": "as above"}, {"step": "CHCHCHCH* → CHCHCHC* + H*", "values": "as above"}, {"step": "CHCHCHC* → CHCHC* + CH*", "values": "as above"}, {"step": "CHCHC* → CCHC* + H*", "values": "as above"}, {"step": "Ru(CO)* → Ru* + CO*", "values": "as above"}, {"step": "CO* → CO(g)", "times": "3", "values": "as above"}, {"step": "CH* → C* + H*", "times": "1/3", "values": "as above"}, {"step": "2 CH* → C2H2*", "times": "1/3", "values": "as above"}, {"step": "C2H2* → CHC* + H*", "times": "1/3", "values": "as above"}, {"step": "CHC* + C* → CCHC*", "times": "1/3", "values": "as above"}, {"step": "2 H* → H2*, with no saddle by assumption", "times": "7/3", "values": "as above"}, {"step": "H2* → H2(g)", "times": "7/3", "values": "as above"}, {"step": "Ru* → Ru(s)", "values": "as above"}]}, "by_thermodynamics": {"about": "Each reactant's most favourable overall reaction by itself or with the film, whatever its rate, among the calculated solids and this network's gases, by rev-vdW-DF2's free energy at 300 °C.", "Ru(CH2CHCHCH2)(CO)3": {"reaction": "Ru(CH2CHCHCH2)(CO)3(g) → Ru(s) + 4 C(s) + 3/2 CO2(g) + 3/2 CH4(g)", "electronic energy, and free energy at 200, 300 and 400 °C with each gas at 1 bar, in eV": {"rev-vdW-DF2": [-3.34, -4.27, -4.46, -4.63], "r²SCAN+rVV10": [-3.41, -4.34, -4.52, -4.7], "optB88-vdW": [-3.26, -4.19, -4.38, -4.55], "RPBE": [-2.63, -3.57, -3.75, -3.92]}, "agreement": "The functionals agree on the sign at 300 °C, where they differ by up to 0.77 eV, or 18% of its mean size."}, "O2": {"reaction": "Ru(s) + O2(g) → RuO2(s)", "electronic energy, and free energy at 200, 300 and 400 °C with each gas at 1 bar, in eV": {"rev-vdW-DF2": [-3.52, -2.56, -2.37, -2.18], "r²SCAN+rVV10": [-3.73, -2.77, -2.58, -2.4], "optB88-vdW": [-3.79, -2.83, -2.64, -2.45], "RPBE": [-2.5, -1.54, -1.35, -1.16]}, "agreement": "The functionals agree on the sign at 300 °C, where they differ by up to 1.29 eV, or 58% of its mean size."}}, "decomposition_in_the_gas": {"method": "Single points in Gaussian bases in our DFT code, on PBE0-D3(BJ) structures, for the single steps that a search with the learned potential OrbMol-v2 found likeliest. Saddles have transition-state theory's rates, and bonds that break without one a ceiling, from rejoining at every collision. The rates are for 10 Pa of the vapour in 100 Pa of N2, and are forward ones alone, so less is lost where the products rejoin. Surfaces, chains and routes of several steps aren't counted, and can be far faster. Against 5 measured rates of silanes' and aluminium alkyls' eliminations at high pressure, the rates were off by a mean factor of 18.1 in ωB97M-V, 19.8 in PBE0-D3(BJ) and 86.0 in r²SCAN-D4. As free-energy barriers, in ωB97M-V, 8 differences between them of over 0.2 eV (0.68 on average) were 29% off, and 100% had the right sign. So ωB97M-V missed our pass mark (tenfold, with differences under 50% off and 85% right in sign). No transition metal's rate was checked, nor the slowing at low pressure. These rates aren't in the simulation.", "Ru(CH2CHCHCH2)(CO)3": {"fastest_at_400_°C": "Ru(CH2CHCHCH2)(CO)3 → Ru(CH2CHCHCH2)(CO)2 + CO", "log10 of a ceiling on the calculated channels' forward rate per second at 200, 300 and 400 °C": {"ωB97M-V": [0.9, 3.8, 5.4], "PBE0-D3(BJ)": [-1.2, 2.2, 4.4], "r²SCAN-D4": [-1.7, 1.8, 4.2], "ωB97M(2)": [-0.8, 2.5, 4.7], "CCSD(T)": [0.4, 3.5, 5.2]}}, "O2": {"fastest_at_400_°C": "O2 → 2 O", "log10 of a ceiling on the calculated channels' forward rate per second at 200, 300 and 400 °C": {"ωB97M-V": [-48.3, -38.7, -32.0], "PBE0-D3(BJ)": [-49.1, -39.4, -32.5], "r²SCAN-D4": [-51.4, -41.2, -34.1], "ωB97M(2)": [-47.9, -38.4, -31.7], "CCSD(T)": [-45.8, -36.6, -30.2]}}}}, "simulated_growth": {"about": "Simulated every 25 °C. Growth is the metal's atoms a nm² in the last cycle, and counts from 0.15. It's unlimited, as in chemical vapour deposition, if it's over 30 or if a dose of the precursor by itself still deposits over a quarter as much after 200 to 1,900 s of it, on the shared steps, which lack any traps or routes that this cycle's add. That deposit may then still be changing, by tenfold or more. What one reactant deposits otherwise is named at about that share, and etching is a net loss of the metal. Such rates assume an endless supply of gas. Self-limited growth needn't be saturated, since the cycle may clear the residues that stop a reactant by itself. A window is where growth is self-limited, the metal's share of the deposit is within 9 at.% of the film's, the precursor doesn't go on depositing with its residues, and no foreign solid is named. One is named only if it's favoured at the end of every dose (in unlimited growth, of the precursor's), among the elements and the incomplete set of compounds, nearly all binary, that were calculated. The face also has to hold over one atom a nm² of each of its foreign elements, even if only in whole ligands, so a solid may be favoured within a window too. Of several, the one that gains most for each of its atoms is named, though another may be more stable. All four functionals put every checked deposition from a halide, a carbonyl or RuO4 too far uphill, by about half of its enthalpy's mean size, so a lack of growth, or etching, may be false even where they agree.", "doubt": "As the precursor lands, a ligand already lets go of much of its hold on the metal, so its binding includes that, and its first barriers aren't those of the whole molecule. Whether a search finds such a form is partly chance, and can make similar precursors' binding differ by over 2 eV. The precursor's carbon has no sink in the model's main runs, so any that stays shuts the face, and limits the growth by assumption. A lack of deposition by the precursor alone, or a window's upper end, is therefore no sign that it's stable. In the other limit, if its carbon can also become graphite with no barrier, which may be too easy, the precursor alone first goes on depositing at 250 °C in rev-vdW-DF2. Only bare C atoms and chains become graphite, so any other fragments can jam the face, and delay that by over 100 K. RuO2 leaves as fast as its vapour pressure in the model allows at 500 °C in RPBE. That rate is an upper bound, and the pressure can be several powers of ten off, so any etching, onset or end of growth there is unsure. Whether rev-vdW-DF2 has a window rests on which adsorbates are assumed to crowd each other.", "rev-vdW-DF2": {"outcomes": {"50 °C": "no growth of Ru, with solid C favoured", "75 °C": "no growth of Ru, with solid RuO2 favoured", "100 °C": "self-limited growth, with solid RuO2 favoured", "125 to 650 °C": "self-limited growth"}, "°C": [100, 150, 200, 250, 300, 350, 400], "Ru in a cycle": [1.2, 3.4, 3.9, 4.0, 4.0, 4.1, 4.5], "Ru from the precursor alone, with no sink for its carbon": [0, 0, 0, 0, 0, 0, 0], "Ru from the precursor alone, if its residues can form solids, and its carbon graphite, with no barrier": [0.025, 0, 0, 5.3, 5.7, 14, 120], "C left in broken ligands by its first dose": [8.1, 15, 16, 16, 16, 16, 16], "at_75_°C_where_the_cycles_give_no_growth": {"left_on_each_nm2": {"O*": 16, "CCHC*": 3.8, "H*": 1.4, "RuO(CH2CHCHCH2)*": 0.66}, "most_limiting_step": "The face is still slowly filling with C and O, of which the doses remove less than they bring."}}, "r²SCAN+rVV10": {"outcomes": {"50 °C": "no growth of Ru, with solid RuO2 favoured", "75 °C": "no growth of Ru, with solid C favoured", "100 °C": "self-limited growth, with solid RuO2 favoured", "125 to 650 °C": "self-limited growth"}, "°C": [100, 150, 200, 250, 300, 350, 400], "Ru in a cycle": [1.1, 2.7, 3.7, 4.0, 4.0, 4.0, 4.2], "Ru from the precursor alone, with no sink for its carbon": [0.024, 0, 0, 0, 0, 0, 0], "Ru from the precursor alone, if its residues can form solids, and its carbon graphite, with no barrier": [0.024, 0, 0, 5.3, 5.4, 7.7, 42], "C left in broken ligands by its first dose": [7.7, 11, 16, 16, 16, 16, 16], "at_75_°C_where_the_cycles_give_no_growth": {"left_on_each_nm2": {"O*": 16, "H*": 7.0, "CH*": 2.3, "CCHC*": 1.9}, "most_limiting_step": "The face is still slowly filling with O, of which the doses remove less than they bring."}}, "optB88-vdW": {"outcomes": {"50 to 200 °C": "no growth of Ru, with solid RuO2 favoured", "225 to 600 °C": "self-limited growth", "625 to 650 °C": "self-limited growth; the precursor by itself deposits more if its residues can form RuC (which is unstable to its elements at 300 °C, and so stands for an impure film)"}, "°C": [100, 150, 200, 250, 300, 350, 400], "Ru in a cycle": [0, 0, 0, 3.9, 4.0, 4.1, 4.5], "Ru from the precursor alone, with no sink for its carbon": [0, 0, 0, 0, 0, 0, 0], "Ru from the precursor alone, if its residues can form solids, and its carbon graphite, with no barrier": [0, 0.007, 0, 5.1, 5.5, 10, 80], "C left in broken ligands by its first dose": [8.6, 15, 15, 16, 16, 16, 16], "at_200_°C_where_the_cycles_give_no_growth": {"left_on_each_nm2": {"O*": 16, "CCHC*": 5.2, "RuO(CH2CHCHCH2)*": 0.061}, "most_limiting_step": "CCHC* → CHC* + C*, in the dose and purge of O2. Its barrier on the bare face is 0.95 eV. Made ten times faster both ways, it raises the growth a few cycles later from 0.00024 to 3, the most of 3 tried that pile up no residue. Over the last 20 of 200 more cycles the mean growth is 3 with that haste, and 0.00035 without."}}, "RPBE": {"outcomes": {"50 to 125 °C": "no growth of Ru, with solid C favoured", "150 °C": "no growth of Ru, with solid RuO2 favoured", "175 °C": "self-limited growth, with solid C favoured", "200 to 450 °C": "self-limited growth", "475 to 650 °C": "etching"}, "°C": [100, 150, 200, 250, 300, 350, 400], "Ru in a cycle": [0, 0.097, 2.3, 3.8, 4.5, 4.9, 4.4], "Ru from the precursor alone, with no sink for its carbon": [0, 0, 0.007, 0, 0, 0, 0], "Ru from the precursor alone, if its residues can form solids, and its carbon graphite, with no barrier": [0, 0, 1.3, 5.3, 68, 990, 8400], "C left in broken ligands by its first dose": [12, 12, 12, 13, 16, 16, 15], "at_150_°C_where_the_cycles_give_no_growth": {"left_on_each_nm2": {"O*": 15, "CCHCHC*": 2.8, "C*": 0.052}, "most_limiting_step": "CCHCHC* → CHCHC* + C*, in the dose and purge of O2. Its barrier on the bare face is 1.35 eV. Made ten times faster both ways, it raises the growth a few cycles later from 0.097 to 0.83, the most of 19 tried that pile up no residue. Over the last 20 of 200 more cycles the mean growth is 0.83 with that haste, and 0.097 without."}}, "rev-vdW-DF2, if every adsorbate crowds every other": {"50 to 125 °C": "no growth of Ru, with solid RuO2 favoured", "150 to 325 °C": "no growth of Ru, with solid C favoured", "350 to 375 °C": "no growth of Ru, with solid RuO2 favoured", "400 to 425 °C": "self-limited growth, with solid C favoured", "450 to 525 °C": "no growth of Ru, with solid RuO2 favoured", "550 to 575 °C": "etching", "600 to 650 °C": "etching; the precursor by itself deposits more if its residues can form RuC (which is unstable to its elements at 300 °C, and so stands for an impure film)"}}, "one_simulated_cycle": {"about": "Cycle 3 of rev-vdW-DF2's simulation at 275 °C, on each nm². Only the largest amounts are given.", "doses": [{"dose": "Ru(CH2CHCHCH2)(CO)3", "gases_given_off_less_taken_up": {"H2(g)": 9.2, "CO(g)": 6.2, "CO2(g)": 5.8, "Ru(CH2CHCHCH2)(CO)3(g)": -4.0, "H2O(g)": 0.033}, "left_after_its_purge": {"O*": 9.9, "CCHC*": 5.3}}, {"dose": "O2", "gases_given_off_less_taken_up": {"O2(g)": -19, "CO2(g)": 16, "H2(g)": 2.5, "H2O(g)": 0.11}, "left_after_its_purge": {"O*": 16}}]}, "simulated_window_up_to_400_°C": {"rev-vdW-DF2": "125 to 400 °C", "r²SCAN+rVV10": "125 to 400 °C", "optB88-vdW": "225 to 400 °C", "RPBE": "200 to 400 °C", "agreement": "All have one, and share 225 to 400 °C.", "rev-vdW-DF2, if every adsorbate crowds every other": "none", "what the precursor's own deposition leaves of each window if its carbon can also become graphite with no barrier": {"rev-vdW-DF2": "125 to 225 °C", "r²SCAN+rVV10": "125 to 225 °C", "optB88-vdW": "225 °C", "RPBE": "none"}, "caveat": "Within rev-vdW-DF2's window, a long dose of the precursor by itself favours solid C. It might go on decomposing on that solid, which the model can't show, so a real window may end far lower.", "solids_within_a_cycle": "At 275 °C rev-vdW-DF2 favours solid C after Ru(CH2CHCHCH2)(CO)3, by 1.00 eV an atom; and RuO2 after O2, by 0.70 eV an atom. The model keeps such atoms on top, for another dose to remove, so a real film may be less pure, or that solid.", "self-limited growth, without the window's other conditions": {"rev-vdW-DF2": "100 to 400 °C", "r²SCAN+rVV10": "100 to 400 °C", "optB88-vdW": "225 to 400 °C", "RPBE": "175 to 400 °C"}}}